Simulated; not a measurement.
{"formula": "Na2Zr(OH)6", "space_group": "P-3", "property": "refractive index and optical absorption", "method": {"name": "r²SCAN+rVV10 by independent particles, moved to HSE06's gap, without excitons, local fields, phonons or spin–orbit coupling", "program": "dft", "known_error": "In our tests on 54 crystals with direct gaps over 1.2 eV, it missed the refractive index measured below the gap by 3% on average, while Abbe numbers were about a quarter too high, and absorption near the edge was often only half the measured."}, "notes": ["Local fields would lower the index and the absorption most for light polarised perpendicular to its layers. In our tests on four layered semiconductors, that index less the one within the layers was 0.2 to 0.6 too high, so a large birefringence may be half the real one, and a small one many times too small or of the wrong sign.", "The onsets share the error of HSE06's gap. In our tests on 19 crystals other than halides to which it gave over 6 eV, HSE06 missed the measured gap, mostly an edge of absorption, by 0.65 eV on average, and was usually too narrow.", "The remaining notes are on the crystal's structure and ground state.", "The gap in r²SCAN+rVV10 is typically 20 to 30% too narrow, by our tests."], "values": {"refractive_index_at_long_wavelengths": 1.62, "electronic_permittivity": 2.62, "refractive_index_at_589_nm": 1.64, "refractive_index_at_589_nm_by_polarisation": {"across c": 1.63, "along c": 1.66}, "birefringence_at_long_wavelengths": 0.027, "birefringence_at_589_nm": 0.027, "abbe_number": 51, "onset_of_direct_absorption_at_1_per_μm_eV": 6.94, "onset_above_band_gap_eV": 0.03, "onset_of_direct_absorption_at_10_per_μm_eV": 7.25, "direct_absorption_at_589_nm_per_μm": 0, "efficiency_of_an_ideal_solar_cell_0.5_μm_thick_by_direct_absorption_percent": 0.0}, "structure": {"cell": {"a": 5.896, "c": 4.684}, "sites": [["Na", "2d", "1/3", "2/3", 0.0389], ["Zr", "1a", 0, 0, 0], ["O", "6g", 0.009, 0.3026, 0.752], ["H", "6g", 0.1111, 0.3522, 0.5773]], "relaxed_in": "r²SCAN+rVV10", "starting_structure": "a calculated one, made by putting other elements into a structure from the Materials Project or the Crystallography Open Database and relaxing it with the learned potential PET-OMat"}, "ground_state": {"method": "r²SCAN+rVV10", "program": "dft", "energy_above_hull_meV_per_atom": 11, "magnetic_order": "none"}, "notes_on_the_results": {"notes": ["Every transition is moved up by 1.23 eV, which makes the least direct gap 6.91 eV, as in HSE06. That is also its band gap.", "The transition across r²SCAN+rVV10's least direct gap, at Γ, is allowed: its Kane energy 2|p|²/m is 3.11 eV, as a mean over polarisations (4.7 across c and 0.00 along c). That is summed over the 2 transitions within about 0.03 eV of the lowest.", "Some polarisation reaches 1 per μm at 6.92 eV, and at 7.18 eV all of them do, a spread of 0.26 eV. By axis, it is first reached at 6.92 eV across c and 7.18 eV along c. In between, the strongest absorption falls back to 2.0 per μm, at 7.07 eV.", "Up to 14 eV, the mean ε₂, smoothed by 0.1 eV, has peaks of 4.8 at 7.5 eV, 1.9 at 9.1 eV and 3.7 at 11.9 eV."]}, "run_times": {"this_property": ["HSE06 single point with band energies (15 atoms, 4×4×4 k-mesh, bands at 1 k-point): 6 s on 16 vCPUs (AMD EPYC).", "r²SCAN+rVV10 single point with independent-particle optics (15 atoms, 150 k-points, 79 bands, k·p interpolation between the k-points): 22 s on 4 vCPUs (AMD EPYC).", "r²SCAN+rVV10 single point with independent-particle optics (15 atoms, 150 k-points, 1 k-point for the optics, 32 empty bands): 10 s on 4 vCPUs (AMD EPYC).", "Together these used 3.7 vCPU-minutes."]}}